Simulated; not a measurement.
{"formula": "Mg2ZnSb2", "space_group": "P3m1", "property": "elastic stiffness", "method": {"name": "r²SCAN, from the stresses under strains of about 1% with the atoms relaxed, at 0 K", "program": "dft", "known_error": "In our tests of r²SCAN on semiconductors and insulators without moments, the bulk modulus was typically 6% from the measured one (167 crystals), and the shear modulus 4%, mostly too high (57)."}, "notes": ["The constants are the independent ones, in Voigt's notation, with x along a and y in the plane of a and b.", "The first three moduli are a polycrystal's, as Hill's means of Reuss's and Voigt's bounds, and they give the sound speeds and the Debye temperature. The hydrostatic bulk modulus is a single crystal's, in the limit of zero pressure. The minimum conductivity is Cahill's estimate of what vibrations alone would carry in the same solid fully disordered, at high temperature, and isn't the crystal's.", "An elastically stable crystal can still have unstable vibrations.", "The values leave out spin–orbit coupling.", "The remaining notes are on the crystal's structure and ground state.", "With spin–orbit coupling a gap in r²SCAN is usually too narrow, so it needn't be nearer the real one than the gap without."], "caution": "The crystal's structure or ground state is in some doubt; see the notes after the results.", "values": {"bulk_modulus_GPa": 48.8, "shear_modulus_GPa": 20.7, "young_modulus_GPa": 54.4, "poisson_ratio": 0.31, "elastically_stable": true, "elastic_constants_GPa": {"C11": 92.3, "C12": 37.0, "C13": 23.8, "C33": 86.7, "C44": 12.7, "C14": -4.5}, "density_g_per_cm3": 4.81, "hydrostatic_bulk_modulus_GPa": 48.6, "bulk_modulus_bounds_GPa": [48.6, 48.9], "shear_modulus_bounds_GPa": [18.4, 23.1], "universal_anisotropy_index": 1.3, "bulk_over_shear_modulus": 2.36, "young_moduli_along_x_y_z_GPa": [72.0, 72.0, 77.9], "linear_compressibilities_along_x_y_z_per_TPa": [6.24, 6.24, 8.11], "longitudinal_sound_speed_km_per_s": 3.99, "transverse_sound_speed_km_per_s": 2.08, "mean_sound_speed_km_per_s": 2.32, "debye_temperature_K": 237, "minimum_lattice_thermal_conductivity_W_per_m_K": 0.53}, "structure": {"cell": {"a": 4.437, "c": 7.246}, "sites": [["Mg", "1a", 0, 0, 0], ["Mg", "1b", "1/3", "2/3", 0.3668], ["Zn", "1c", "2/3", "1/3", 0.7526], ["Sb", "1a", 0, 0, 0.6124], ["Sb", "1c", "2/3", "1/3", 0.1493]], "relaxed_in": "r²SCAN", "starting_structure": "a calculated one from the Materials Project"}, "ground_state": {"method": "r²SCAN", "program": "dft", "energy_above_hull_meV_per_atom": 19, "magnetic_order": "none"}, "notes_on_the_results": {"notes": ["The remaining notes are on the crystal's structure and ground state.", "Learned potentials relaxed some other structures of this formula and put them higher, and DFT didn't calculate them, so one may still be lower.", "In r²SCAN, a gap as narrow as this crystal's is often half the real one, or less."]}, "run_times": {"this_property": ["r²SCAN relaxation in a fixed cell for the elastic constants, 5 runs (5 atoms, 2,250 k-points): from 21 s (3 steps) to 2.4 min (6 steps) on 16 vCPUs (AMD EPYC), summing to 8.0 min.", "r²SCAN single point for the elastic constants (5 atoms, 2,250 k-points): 34 s on 4 vCPUs (AMD EPYC).", "Together these used 2.2 vCPU-hours."]}}